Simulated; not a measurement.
{"formula": "YBi2ScO6", "space_group": "R3", "property": "dielectric response", "method": {"name": "r²SCAN perturbation theory, at 0 K", "program": "dft", "known_error": "In our tests of r²SCAN on salts of Pb or Bi, without spin–orbit coupling, the static permittivity was typically 17% from the measured one and up to 68% (12 crystals), and no electronic permittivity under 10 was compared with a measurement."}, "notes": ["r²SCAN can greatly overstate the polar distortion of a salt of Pb or Bi, and the frequencies and the static permittivity may then be well off.", "The indices and the reflectance, at normal incidence, hold well below the gap and above the vibrations, and the polarisability is by Clausius and Mossotti's relation. A single permittivity is a mean over directions, and the single index and the reflectance follow from the mean electronic permittivity. The principal indices are listed lowest first, and the birefringence is their spread.", "Tensors have x along a and y in the plane of a and b, and a Born tensor is that of the atom at its site's listed position, with a row for each direction of the field. An element's sites are numbered in the structure's order.", "The listed frequencies are harmonic, at Γ and transverse, with each degenerate set given once. Stability away from Γ wasn't calculated.", "The static permittivity is for a cell that keeps its shape, so it leaves out any part from a piezoelectric strain.", "The remaining notes are on the crystal's structure and ground state.", "With spin–orbit coupling a gap in r²SCAN is usually too narrow, so it needn't be nearer the real one than the gap without."], "caution": "Some of these results are doubtful; see the notes after them.", "values": {"static_permittivity": 30.3, "electronic_permittivity": 5.17, "ionic_permittivity": 25.2, "refractive_index": 2.27, "principal_refractive_indices": [2.238, 2.291, 2.291], "birefringence": 0.053, "reflectance_below_the_gap": 0.151, "electronic_polarisability_Å3_per_formula_unit": 20.6, "static_permittivity_tensor": [[33.4, 0, 0], [0, 33.4, 0], [0, 0, 24.1]], "electronic_permittivity_tensor": [[5.25, 0, 0], [0, 5.25, 0], [0, 0, 5.01]], "born_charges_e": [{"site": "Y", "mean": 3.86, "tensor": [[4.0, 0.07, 0], [-0.07, 4.0, 0], [0, 0, 3.58]]}, {"site": "Bi1", "mean": 4.41, "tensor": [[4.55, -0.45, 0], [0.45, 4.55, 0], [0, 0, 4.15]]}, {"site": "Bi2", "mean": 4.35, "tensor": [[4.36, 0.44, 0], [-0.44, 4.36, 0], [0, 0, 4.33]]}, {"site": "Sc", "mean": 3.8, "tensor": [[3.96, 0, 0], [0, 3.96, 0], [0, 0, 3.49]]}, {"site": "O1", "mean": -2.75, "tensor": [[-2.92, -0.41, 0.42], [-0.67, -2.75, -0.67], [0.5, -0.62, -2.59]]}, {"site": "O2", "mean": -2.73, "tensor": [[-2.67, 0.3, -0.35], [0.62, -2.91, -0.77], [-0.48, -0.67, -2.6]]}], "infrared_active_frequencies_cm-1": [76, 110, 142, 155, 216, 228, 244, 257, 281, 298, 327, 333, 371, 440, 472, 476, 507, 636], "permittivity_that_each_adds": [4.63, 0.03, 5.48, 2.8, 1.29, 4.47, 0.02, 0.28, 0.44, 2.33, 0.2, 1.75, 0.52, 0.63, 0.25, 0.03, 0.03, 0.0], "other_optical_frequencies_cm-1": [], "highest_polar_longitudinal_frequency_cm-1": 636}, "structure": {"cell": {"a": 5.905, "c": 14.752}, "sites": [["Y", "3a", 0, 0, 0], ["Bi", "3a", 0, 0, 0.2152], ["Bi", "3a", 0, 0, 0.7145], ["Sc", "3a", 0, 0, 0.5038], ["O", "9b", 0.0225, 0.4264, 0.7781], ["O", "9b", 0.0486, 0.7603, 0.6078]], "relaxed_in": "r²SCAN", "starting_structure": "a calculated one from the Alexandria database"}, "ground_state": {"method": "r²SCAN", "program": "dft", "energy_above_hull_meV_per_atom": 65, "magnetic_order": "none"}, "notes_on_the_results": {"notes": ["The k-mesh may be coarse for the vibrations. It wasn't refined further, since a small error in their forces would change the static permittivity by under 4%.", "Of the 25.2 that the ions add to the mean permittivity, 5.48 comes from the vibration at 142 cm⁻¹ (kinetic energy 39% Bi, 29% O and 24% Y), 4.63 from that at 76 cm⁻¹ (87% Bi) and 4.47 from that at 228 cm⁻¹ (47% Y and 40% O). The polar vibrations' mean frequency, weighted by what each adds and taken over inverse squares, is 135 cm⁻¹.", "The lowest optical vibration's kinetic energy is 87% Bi, and the highest one's 100% O.", "The remaining notes are on the crystal's structure and ground state.", "Without spin–orbit coupling, a wide gap in r²SCAN of an oxide of Bi is typically within about 10% of the measured edge of absorption."]}, "run_times": {"this_property": ["r²SCAN DFPT Γ-point phonons, permittivity and Born charges with their ground state (10 atoms, 4×4×4 k-mesh, further k-points of its own for the field's response): 18 s on 16 vCPUs (AMD EPYC)."]}}